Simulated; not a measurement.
{"formula": "RbAgPuSe2S", "space_group": "P2_1/m", "property": "band gap", "method": {"name": "HSE06, without phonons or spin–orbit coupling", "program": "dft", "known_error": "We have no test on such magnets, and in our tests on four magnetic dioxides of actinides HSE06 missed the measured gap by 0.3 eV on average."}, "notes": ["Whether the gap is direct is judged in the zone of the magnetic cell, which is twice as large as the crystal's primitive cell and folds its bands.", "HSE06 with spin–orbit coupling isn't set up here for magnets.", "Spin–orbit coupling, which is left out, splits a partly filled f shell, and may change this gap markedly.", "The remaining notes are on the crystal's structure and ground state.", "A partly filled 5f shell has several states in r²SCAN, and a calculation can end in one that is up to 0.1 eV per atom above the lowest, with another gap and another ranking of the magnetic orders.", "r²SCAN puts the filled 5f levels of plutonium too high and the empty ones too low, which can close a gap.", "The ground state's band edges weren't searched for again with spin–orbit coupling, so its gap with that may be too wide. The ground state's two gaps alone don't show whether spin–orbit coupling has inverted the bands.", "r²SCAN+rVV10 can give a metal moments that are too large, or that the real one lacks, and can choose the wrong order."], "caution": "The crystal's structure or ground state is in some doubt; see the notes after the results.", "values": {"band_gap_eV": 0.58, "gap_type": "indirect", "least_direct_gap_eV": 0.73, "band_gap_with_spin_orbit_eV": null}, "structure": {"cell": {"a": 8.557, "b": 4.203, "c": 9.859, "beta": 108.19}, "sites": [["Rb", "2e", 0.2629, 0.25, 0.234], ["Ag", "2e", 0.4242, 0.25, 0.9031], ["Pu", "2e", 0.8225, 0.25, 0.3515], ["Se", "2e", 0.3916, 0.25, 0.6283], ["Se", "2e", 0.7532, 0.25, 0.0555], ["S", "2e", 0.9673, 0.25, 0.6393]], "relaxed_in": "r²SCAN+rVV10", "starting_structure": "a calculated one from the Open Quantum Materials Database"}, "ground_state": {"method": "r²SCAN+rVV10", "program": "dft", "energy_above_hull_meV_per_atom": 17, "band_gap_eV": 0.0, "band_gap_with_spin_orbit_eV": 0.09, "magnetic_order": "antiferromagnetic", "kind_of_order_is_decided_in_this_method": false}, "notes_on_the_results": {"notes": ["The structure was relaxed as a metal's, since r²SCAN+rVV10 leaves it no gap.", "The remaining notes are on the crystal's structure and ground state.", "The ground state's moments on plutonium are the spins alone, without the orbital moments that spin–orbit coupling brings. The real moments on plutonium, and their order, may be quite different, or they may vanish.", "The magnetic order is undecided, since the lowest states are too close to rank with confidence."]}, "run_times": {"this_property": ["HSE06 single point with band energies, 3 runs (24 atoms, 24 k-points, spin-polarised): from 24 min (bands at 5 k-points) to 70 min (bands at 6 k-points) on 32 vCPUs, summing to 2.4 h.", "PBEsol+U single point, 2 runs (24 atoms, 6 k-points, spin-polarised): 20 s to 8.1 min each on 4 vCPUs (AMD EPYC).", "PBEsol+U search for the lowest filling of the orbitals (24 atoms, 6 k-points, spin-polarised, light settings): 6.3 min on 4 vCPUs (AMD EPYC).", "Together these used 77 vCPU-hours."]}}